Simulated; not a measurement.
{"formula": "AgNiCoF6", "space_group": "C2/c", "property": "effective masses", "method": {"name": "r²SCAN+U without spin–orbit coupling or phonons, as the bare bands' conductivity masses, averaged over each edge's carriers at 300 K", "program": "The DFT code and BoltzTraP2 26.3.1"}, "notes": ["A carrier's mass is the harmonic mean over directions.", "The distance to the next band is the least at one k-point, among the states within 0.1 eV of the edge.", "The moments are held in their order, which a real crystal may have lost at 300 K. Another order, even of nearly the same energy, can halve or double a heavy mass.", "Values are capped at 50 mₑ. A heavier mass is only rough, and the interpolation's noise can make it far too light.", "These masses can depend strongly on the U, and with the same U two codes differed by a quarter in one of our tests. Real carriers in such a crystal may hop as small polarons, which are left out.", "The remaining notes are on the crystal's structure and ground state.", "The crystal's structure is within 0.1 Å of space group P-31c.", "In our tests on five chlorides and bromides, the gap in r²SCAN with a U was up to 1.5 eV too narrow. We have tested no fluoride, whose gap may be several eV too narrow.", "r²SCAN+U can choose the wrong magnetic order, or give one to a crystal that really has none.", "With a U, an order of the d orbitals can distort a crystal far more than it really does."], "caution": "Some of these results are doubtful; see the notes after them.", "structure": {"cell": {"a": 5.242, "b": 9.094, "c": 10.004, "beta": 90.52}, "sites": [["Ag", "4a", 0, 0, 0], ["Ni", "4e", 0, 0.3301, 0.25], ["Co", "4e", 0, 0.6653, 0.25], ["F", "8f", 0.1343, 0.4963, 0.8537], ["F", "8f", 0.1761, 0.1882, 0.8547], ["F", "8f", 0.1912, 0.1803, 0.3569]], "relaxed_in": "r²SCAN+U (U = 2.4 eV on Ni and 2.3 eV on Co)", "starting_structure": "a calculated one from the Alexandria database"}, "values": {"electron_mass_mₑ": 13, "electron_masses_by_direction_mₑ": {"at 28° from the normal to the bc plane": 5.9, "along [10−1]": 22, "along b": "over 50"}, "electron_density_of_states_mass_mₑ": 14, "effective_density_of_conduction_states_at_300_K_per_cm3": 1.3e+21, "distance_to_the_next_conduction_band_of_its_spin_eV": 0.0, "hole_mass_mₑ": 4.8, "hole_masses_by_direction_mₑ": {"at 21° from [101]": 2.1, "at 13° from [10−1]": 11, "along b": 16}, "hole_density_of_states_mass_mₑ": 6.2, "effective_density_of_valence_states_at_300_K_per_cm3": 3.9e+20, "distance_to_the_next_valence_band_of_its_spin_eV": 0.0}, "ground_state": {"method": "r²SCAN+U", "program": "dft", "energy_above_hull_meV_per_atom": 35, "magnetic_order": "antiferromagnetic"}, "notes_on_the_results": {"notes": ["Electrons: 5.91 mₑ at 28° from the normal to the bc plane, 21.9 along [10−1] and 89 along b, with a harmonic mean of 13.3. Their density-of-states mass, with all bands and valleys, is 14.2 mₑ. At the edge's own wavevector, the next band of its spin lies 0.06 eV higher. Among the states within 0.1 eV of the edge, that vertical distance falls to zero.", "The gap of these bands, 0.47 eV, is well under HSE06's, 1.75, but HSE06 can overstate the gaps of such compounds, so either may be the nearer.", "The real crystal may be a metal, without these band edges.", "The magnetic cell is twice as large as the crystal's primitive cell. That folds the bands, so the next band can be the same one, brought from another wavevector.", "The remaining notes are on the crystal's structure and ground state.", "The crystal's relaxation began in space group P-31c with 18 atoms in the primitive cell, and didn't keep that symmetry."], "on_the_method": {"known_error": "We have no test on magnets or on bands as narrow as its electrons' and holes', whose masses depend strongly on the functional and the U, and whose real carriers often hop as small polarons."}}, "run_times": {"this_property": ["r²SCAN+U single point with band energies, 7 runs (36 atoms, 96 k-points, spin-polarised): from 62 s (bands at 38 k-points) to 3.6 min (bands at 262 k-points) on 16 vCPUs (AMD EPYC), summing to 15 min.", "BoltzTraP2, band interpolation and Boltzmann transport (36 atoms, 24 bands, 522 irreducible k-points): 8 s on 4 vCPUs (AMD EPYC).", "Together these used 4.1 vCPU-hours."]}}